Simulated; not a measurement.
{"formula": "K2NpSe3", "space_group": "C2/m", "property": "refractive index and optical absorption", "method": {"name": "r²SCAN+rVV10 by independent particles, moved to HSE06's gap, without excitons, local fields, phonons or spin–orbit coupling", "program": "dft", "known_error": "We have no test on magnets, and in our tests on 54 other crystals with direct gaps over 1.2 eV, it missed the refractive index measured below the gap by 3% on average."}, "notes": ["In a magnet one shift for all transitions is crude, and those within an ion's own shell, which colour many such crystals, are missing. With Np, spin–orbit coupling could lower the edge by anything from almost nothing to about 1.2 eV, and no value from this spectrum is corrected for that. If p, d or f levels of Np form a band edge, spin–orbit coupling mixes them, which can brighten a weak or forbidden transition, though not one that parity forbids, and can shrink the spread between polarisations. r²SCAN+rVV10 misplaces the f levels of Np, so the transitions from or to them are unreliable.", "Spin–orbit coupling, which is left out, splits a partly filled f shell, and may change the gap and this spectrum markedly.", "The onsets share the error of HSE06's gap. We have no test on such magnets, and in our tests on four magnetic dioxides of actinides HSE06 missed the measured gap by 0.3 eV on average.", "Coordinates of k are in the reciprocal axes of the conventional cell.", "The remaining notes are on the crystal's structure and ground state.", "A partly filled 5f shell has several states in r²SCAN, and a calculation can end in one that is up to 0.1 eV per atom above the lowest, with another gap and another ranking of the magnetic orders.", "The ground state's moments on neptunium are the spins alone, without the orbital moments that spin–orbit coupling brings. The real moments on neptunium, and their order, may be quite different, or they may vanish.", "r²SCAN puts the filled 5f levels of neptunium too high and the empty ones too low, so the real gap may be much wider than r²SCAN's.", "With spin–orbit coupling a gap in r²SCAN+rVV10 is usually too narrow, so it needn't be nearer the real one than the gap without.", "r²SCAN+rVV10 can choose the wrong magnetic order, or give one to a crystal that really has none."], "structure": {"cell": {"a": 7.469, "b": 12.922, "c": 7.967, "beta": 108.38}, "sites": [["K", "2a", 0, 0, 0], ["K", "2d", 0, 0.5, 0.5], ["K", "4g", 0, 0.3456, 0], ["Np", "4h", 0, 0.1678, 0.5], ["Se", "4i", 0.2014, 0, 0.7093], ["Se", "8j", 0.2423, 0.1854, 0.2867]], "relaxed_in": "r²SCAN+rVV10", "starting_structure": "a calculated one from the Alexandria database"}, "values": {"refractive_index_at_long_wavelengths": 2.24, "electronic_permittivity": 5.03, "refractive_index_at_589_nm": 2.43, "refractive_index_at_589_nm_by_polarisation": {"perpendicular to the ab plane": 2.28, "along b": 2.5, "along a": 2.52}, "birefringence_at_long_wavelengths": 0.14, "birefringence_at_589_nm": 0.243, "abbe_number": null, "onset_of_direct_absorption_at_1_per_μm_eV": 2.52, "onset_above_band_gap_eV": 0.02, "onset_of_direct_absorption_at_10_per_μm_eV": 3.01, "direct_absorption_at_589_nm_per_μm": 0, "efficiency_of_an_ideal_solar_cell_0.5_μm_thick_by_direct_absorption_percent": 12.0}, "ground_state": {"method": "r²SCAN+rVV10", "program": "dft", "energy_above_hull_meV_per_atom": 0, "magnetic_order": "antiferromagnetic"}, "notes_on_the_results": {"notes": ["Every transition is moved up by 1.09 eV, which makes the least direct gap 2.52 eV, as in HSE06. That is also its band gap, to within 0.02 eV.", "The transition across r²SCAN+rVV10's least direct gap, at the zone-boundary point k = (0.5, 0.5, −0.5), is weak: its Kane energy 2|p|²/m is 0.08 eV, as a mean over polarisations. That is summed over the 2 transitions within about 0.03 eV of the lowest. The first transition at that point whose mean Kane energy is 1 eV or more lies 1.84 eV higher.", "Some polarisation reaches 1 per μm at 2.52 eV, and at 2.61 eV all of them do, a spread of 0.09 eV. The first polarisation lies along a and the last nearly perpendicular to the ab plane, 86° apart.", "Up to 10 eV, the mean ε₂, smoothed by 0.1 eV, has 7 peaks, of which the lowest in energy and the most prominent are 1.1 at 2.7 eV, 6.0 at 4.5 eV, 5.8 at 5.3 eV and 5.5 at 8.5 eV.", "The mean index rises by 0.3389 from 656 to 486 nm, for an Abbe number of 4.2, which doesn't count, since the crystal absorbs at or near those wavelengths.", "Sunlight (AM1.5G) offers 6.2 mA/cm² above the band gap of 2.50 eV, of which a film 500 nm thick on a mirror, with no reflection at its front, absorbs 5.9. With only the radiative loss of a perfect absorber with that gap, a film's efficiency would be 12.0%.", "The remaining notes are on the crystal's structure and ground state.", "In rougher runs, whose k-points may differ, another magnetic order lies only 0.3 meV per Np below the one that is given, and has a gap in r²SCAN+rVV10 that is about 0.3 eV narrower. Relaxing the crystal in its magnetic order failed or led to another order, so its structure is not its own minimum."]}, "run_times": {"this_property": ["HSE06 single point with band energies, 2 runs (12 atoms, 3×3×3 k-mesh, bands at 7 k-points, spin-polarised): 8.9 to 10 min each on 16 vCPUs (Intel Xeon).", "PBEsol+U single point, 3 runs (12 atoms, 8 k-points, spin-polarised): 25 s to 2.4 min each on 4 vCPUs (Intel Xeon), summing to 3.6 min.", "PBEsol+U search for the lowest filling of the orbitals (12 atoms, 8 k-points, spin-polarised, light settings): 5.0 min on 4 vCPUs (Intel Xeon).", "r²SCAN+rVV10 single point with independent-particle optics, 2 runs (12 atoms, 5×5×5 k-mesh, spin-polarised): 5.0 min (1 k-point for the optics, 44 empty bands) and 36 min (88 empty bands, k·p interpolation between the k-points) on 16 vCPUs (Intel Xeon).", "Together these used 17 vCPU-hours."]}}